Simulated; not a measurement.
{"formula": "NiPd12Cu3", "space_group": "P4/mmm", "property": "relaxed structure and formation energy", "method": {"name": "r²SCAN", "program": "dft", "known_error": "On magnetic metals in our tests, it missed measured formation enthalpies by 0.08 eV per atom and volumes by 2% on average. Its competing phases and elements may have used any of our builds. Put on one zero, their energies agreed within 0.13 meV per atom in nine of ten, but about one magnetic run in fifty ended in another state."}, "notes": ["A learned potential took the relaxation's first steps, and DFT finished it. No distortion of lower symmetry was looked for, except any that an order of spins or orbitals brings, so the crystal may be unstable against one.", "The hull is built from a list of measured and predicted phases of these elements, in the same method. Most of those were relaxed by a learned potential and then loosely by DFT, which in a few left the potential's cell as it was.", "In our tests the cohesive energies of 22 transition metals missed by 0.4 eV per atom on average, and a compound carries its elements' errors in proportion.", "The states at the Fermi level are averaged over about 0.1 eV.", "A label such as Pd1 counts that element's sites, in the structure's order.", "The formation energy is relative to ferromagnetic fcc Ni, fcc Pd (ferromagnetic in r²SCAN, unlike the real metal; the moments lower that metal by about 10 meV per Pd atom) and fcc Cu.", "Our list of phases has no other structure of this formula, so none was compared.", "r²SCAN can give a metal moments that are too large, or that the real one lacks, and can choose the wrong order."], "values": {"formation_energy_eV_per_atom": -0.037, "energy_above_hull_meV_per_atom": 15, "cohesive_energy_eV_per_atom": 4.13, "band_gap_eV": 0.0, "states_at_fermi_level_per_eV_per_atom": 1.03, "unenhanced_sommerfeld_coefficient_mJ_per_K2_per_mol_of_atoms": 2.43, "density_g_per_cm3": 11.23, "volume_Å3_per_atom": 14.11, "magnetic_order": "ferromagnetic", "kind_of_order_is_decided_in_this_method": true, "net_moment_μB_per_formula_unit": 3.16, "dimensions_of_bonding": 3, "is_polar": false, "nearest_neighbours_Å": {"Ni–Pd": 2.7, "Pd–Pd": 2.7, "Pd–Cu": 2.71}, "neighbours": {"Ni": "12 Pd (8 at 2.70 and 4 at 2.72 Å) [cuboctahedron]", "Pd1": "8 Pd at 2.70 Å and 4 Ni at 2.72 Å [cuboctahedron]", "Pd2, Pd3 and Pd5": "8 Pd at 2.71 to 2.72 Å and 4 Cu at 2.71 to 2.72 Å [cuboctahedron]", "Pd4": "2 Ni at 2.70 Å, 8 Pd (2 at 2.70 and 6 at 2.72 Å) and 2 Cu at 2.72 Å [cuboctahedron]", "Cu1 and Cu2": "12 Pd at 2.71 to 2.72 Å [cuboctahedron]"}, "shortest_distances_of_other_pairs_Å": {"Ni–Cu": 3.82, "Cu–Cu": 3.83, "Ni–Ni": 3.84}, "lowest_mixture_of_other_formulas": [{"formula": "PdCu", "space_group": "Pm-3m", "share_of_atoms": 0.375, "formation_energy_eV_per_atom": -0.124, "structure_is_from": "the Materials Project"}, {"formula": "Pd", "share_of_atoms": 0.375}, {"formula": "NiPd3", "space_group": "P4/mmm", "share_of_atoms": 0.25, "formation_energy_eV_per_atom": -0.023, "structure_is_by_analogy": true}], "energy_above_that_mixture_meV_per_atom": 15}, "structure": {"cell": {"a": 3.841, "c": 15.301}, "sites": [["Ni", "1a", 0, 0, 0], ["Pd", "1c", 0.5, 0.5, 0], ["Pd", "1d", 0.5, 0.5, 0.5], ["Pd", "2h", 0.5, 0.5, 0.2495], ["Pd", "4i", 0, 0.5, 0.1237], ["Pd", "4i", 0, 0.5, 0.3748], ["Cu", "1b", 0, 0, 0.5], ["Cu", "2g", 0, 0, 0.2496]], "relaxed_in": "r²SCAN", "before_relaxation": {"source": "a calculated one from the Alexandria database", "space_group": "P4/mmm", "cell": {"a": 3.882, "c": 15.506}, "sites": [["Ni", "1a", 0, 0, 0], ["Pd", "1c", 0.5, 0.5, 0], ["Pd", "1d", 0.5, 0.5, 0.5], ["Pd", "2h", 0.5, 0.5, 0.2493], ["Pd", "4i", 0, 0.5, 0.1237], ["Pd", "4i", 0, 0.5, 0.3747], ["Cu", "1b", 0, 0, 0.5], ["Cu", "2g", 0, 0, 0.2496]]}}, "notes_on_the_results": {"notes": ["The relaxed crystal is itself among the listed phases, one from Alexandria."]}, "run_times": {"relaxation_and_ground_state": ["The learned potential PET-OMat, first guess at the structure, which DFT may not use (16 atoms): 10 s on 4 vCPUs (Intel Xeon).", "r²SCAN single point, 3 runs (16 atoms, spin-polarised): from 63 s (36 k-points) to 3.7 min (196 k-points, light settings) on 4 vCPUs (Intel Xeon), summing to 8.0 min.", "r²SCAN single point, 8 runs (spin-polarised): from 54 s (32 atoms, 100 k-points, light settings) to 14 min (64 atoms, 64 k-points, light settings) on 16 vCPUs (Intel Xeon), summing to 31 min.", "r²SCAN single point (32 atoms, 324 k-points, spin-polarised): 35 min on 32 vCPUs (Intel Xeon).", "r²SCAN relaxation, 4 runs (spin-polarised, 6 steps): from 3.6 min (16 atoms, 196 k-points) to 34 min (32 atoms, 576 k-points) on 16 vCPUs (Intel Xeon), summing to 55 min.", "r²SCAN relaxation (32 atoms, 324 k-points, spin-polarised, 6 steps): 65 min on 32 vCPUs (AMD EPYC).", "r²SCAN single point (16 atoms, 196 k-points, light settings): 37 s on 4 vCPUs (Intel Xeon).", "r²SCAN single point, 2 runs (32 atoms, 128 k-points, spin-polarised, light settings): 2.0 to 5.3 min each on 16 vCPUs (Intel Xeon).", "r²SCAN single point with band energies (16 atoms, 1,152 k-points, bands at 111 k-points, spin-polarised): 4.6 min on 16 vCPUs (Intel Xeon).", "Together these used 80 vCPU-hours."]}}